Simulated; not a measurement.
{"formula": "La2MgRh4Si3", "space_group": "P-4m2", "property": "Bader charges", "method": {"name": "r²SCAN, with Bader's analysis of the density", "program": "our DFT code", "known_error": "In our tests on over 100 crystals, our DFT code's and VASP's mean charges of an element differed by 0.01 e in the median, and by about 0.3 e at most, in perchlorates, where our DFT code's match a calculation with all the electrons."}, "notes": ["Sites are numbered by element in the order of the structure's list, and are given only where an element's atoms differ by 0.05 e or more.", "A Bader charge is not an oxidation state: in a salt it's usually smaller, and in an alloy it also counts how the atoms share the space.", "Our own script averages the atoms' charges, and gives any maximum of the density on a bond between two like atoms of a non-metal or metalloid to those atoms.", "Electrons between the atoms, as in an electride, count as an atom's unless the density has a maximum there."], "structure": {"cell": {"a": 4.172, "c": 10.353}, "sites": [["La", "2g", 0, 0.5, 0.2512], ["Mg", "1a", 0, 0, 0], ["Rh", "1c", 0.5, 0.5, 0.5], ["Rh", "1d", 0, 0, 0.5], ["Rh", "2g", 0, 0.5, 0.8571], ["Si", "1b", 0.5, 0.5, 0], ["Si", "2g", 0, 0.5, 0.62]], "relaxed_in": "r²SCAN", "starting_structure": "a calculated one from the Alexandria database"}, "values": {"mean_charges_e": {"La": 1.56, "Mg": 1.53, "Rh": -1.27, "Si": 0.13}, "charges_of_unlike_sites_e": {"Rh1": -0.93, "Rh2": -0.96, "Rh3": -1.58, "Si1": -0.3, "Si2": 0.35}, "mean_basin_volumes_Å3": {"La": 20.4, "Mg": 5.7, "Rh": 21.9, "Si": 15.4}}, "ground_state": {"method": "r²SCAN", "program": "our DFT code", "energy_above_hull_meV_per_atom": 11, "magnetic_order": "none"}, "run_times": {"this_property": ["Our DFT code, r²SCAN single point with Bader charges (10 atoms, 486 k-points): 39 s on 4 vCPUs (AMD EPYC)."]}}